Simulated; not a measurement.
{"material": "amorphous SiO₂/largely crystalline HfO₂ with an oxide layer of 50% Ta and 50% Y, at 3.6×10¹⁴ cations/cm²", "family": "thinner and thicker dipole layers between amorphous silica and largely crystalline hafnia", "design": {"dopant": "Y", "codopant": "Ta", "share": 50, "cations": 4}, "added_cations_1e14_per_cm2": {"Ta": 1.81, "Y": 1.81}, "method": "Learned potentials made this structure. NEP89 quenched the two films, and PET-MAD relaxed them, and then, with every mass set to 25 u, melted the middle of the stack at 5000 K, held it at 3200 K for 4.5 ps, cooled it to 1400 K in 9 ps and then to 100 K, and relaxed it. r²SCAN at 500 eV (PAW, Γ point, dipole correction) then relaxed it for up to 12 steps, towards 0.12 eV/Å. Atoms tagged 0 stayed where the potentials put them, and those tagged 2 moved as one body. The undoped stacks' and crystalline oxides' values were calculated beforehand in the DFT code, with the same PAW files. A threshold shift is the vacuum step of a blank, which is the same stack with a layer of HfO₂, less this stack's. The blank's layer has as many cations as this one. What HSE06 adds to the blank is taken from a blank with eight. No cell was tested for whether bonds still join the silica to the hafnia.", "check_against_measurements": "At this dose the method failed its check. With La, Al and Y, mean shifts from the blank were 0.165 V off, where predicting no shift gives 0.166, though the three came out in the measured order. From the stack with no layer, which wasn't the check's zero, they were 0.05 V off. The measured values were interpolated or scaled from other doses, and the other elements and quantities are unchecked at this one. Measured with Ta alone, in other stacks: about +0.1 V from a cap of unknown dose (Sato et al., VLSI Symposium 2008). Measured with Y alone, in other stacks: −0.14 V for 0.1 nm of its oxide, and −0.22 V for 0.7 nm (Zheng et al., IEEE Transactions on Electron Devices, 2022).", "limits": "There is no silicon channel, gate metal or fixed charge, and the layer was put at the interface by hand. The potentials have no explicit long-range electrostatics. PET-MAD's energies favour large dipoles more than r²SCAN's do, so it probably exaggerates differences between layers. The slab's free faces can set its gap. The melt's height is fixed by an assumed volume for each oxide, which the added thickness mostly repeats.", "note": "This is one small glass. Its step scatters from glass to glass by 0.6 to 1.2 V, depending on the layer, so only the mean of many is a prediction. A state's shares are as the DFT code divides it among the atoms, and another division would give other shares.", "zero_of_the_shifts": "The blank only adds HfO₂ to HfO₂, which should shift nothing, yet its vacuum step lies 0.21 ± 0.05 V from that of the stack with no layer, for an unknown cause. So the zero of these shifts is unsure by about that much, and those from the blank were mostly more negative than the measured ones. This layer's mean shift is negative from the blank and positive from the stack with no layer, so the calculation doesn't show which way it moves a threshold.", "threshold_shift_of_all_cells_V": {"mean": -0.13, "standard_error": 0.082, "cells": 127, "mean_from_the_stack_with_no_layer": 0.084}, "r2SCAN": {"vacuum_step_hafnia_less_silica_eV": -1.476, "slab_gap_eV": 4.01, "highest_filled_state_shares": {"O": 0.94, "Si": 0.0, "Hf": 0.06, "Ta": 0.0, "Y": 0.0}, "lowest_empty_state_shares": {"O": 0.34, "Si": 0.01, "Hf": 0.06, "Ta": 0.57, "Y": 0.02}, "threshold_shift_V": 0.073, "largest_force_left_eV_per_angstrom": 0.108, "dopants": {"Ta": {"effective_coordination_number": 4.74, "oxygen_bond_angstrom": 1.932, "share_of_its_oxygens_on_Si": 0.11, "share_of_its_oxygens_on_Hf": 0.78}, "Y": {"effective_coordination_number": 5.09, "oxygen_bond_angstrom": 2.26, "share_of_its_oxygens_on_Si": 0.55, "share_of_its_oxygens_on_Hf": 0.73}}, "Si_O_Si_bridges": 43, "oxygens_on_one_Si": 10, "O_O_bonds": 0}, "structure_from_the_learned_potentials": {"cell_angstrom": [10.5, 10.5, 28.0], "elements": "O O O Si O Si Si Si Si O O O Si O O Si O O Si O Si O O Si O Si O Si O Si O O O O O Si O O Si O Si O O O O O O Si O O O O O O O Si O Si Si Si Si O Si O O O O O Si O O O O Hf O Hf Hf O O O O O O O O O Hf Hf O O O Hf O Hf O O O O Hf O Hf O O O Hf O Hf Hf O O O O Hf Hf Hf O Hf Hf O Hf O O O Hf Hf Hf O O O Hf O Hf O O O O O O O O Hf O O O O O O Ta O Y O Y O Ta O O", "tags": "101001111001011111000011000010001111110101010010000100011110101101010100221221221222211121211122222122112111212212211112111122121221112121111222111111111111", "positions_angstrom": [[3.428, 5.576, 9.78], [8.64, 5.703, 7.568], [1.888, 9.734, 9.099], [5.654, 4.928, 6.758], [6.681, 10.021, 8.867], [5.892, 0.899, 9.166], [2.015, 4.038, 12.097], [4.274, 5.551, 11.21], [1.95, 4.988, 9.289], [6.353, 4.644, 8.204], [8.553, 8.902, 7.449], [1.942, 2.452, 12.298], [1.719, 0.686, 8.549], [7.954, 0.587, 12.048], [5.877, 5.226, 11.094], [9.285, 10.468, 11.34], [4.566, 0.552, 10.06], [9.777, 9.073, 12.007], [2.967, 1.622, 5.979], [2.766, 3.223, 5.668], [8.082, 9.222, 8.947], [2.188, 3.916, 8.037], [8.191, 7.879, 9.818], [1.499, 1.279, 11.315], [8.873, 7.211, 5.42], [7.969, 4.474, 8.414], [9.904, 9.843, 5.408], [2.728, 4.519, 6.622], [1.29, 4.786, 13.292], [0.227, 0.651, 5.949], [0.451, 7.987, 6.79], [4.494, 1.259, 5.486], [7.676, 3.32, 12.042], [10.46, 1.015, 11.647], [8.29, 4.756, 9.983], [2.451, 8.272, 9.442], [1.572, 1.728, 9.761], [7.676, 7.111, 14.578], [8.563, 2.838, 6.026], [2.483, 0.029, 11.566], [8.208, 5.837, 5.997], [6.625, 1.902, 10.23], [2.876, 1.287, 7.574], [5.887, 1.891, 13.033], [8.455, 3.114, 7.64], [5.592, 3.574, 5.892], [3.606, 4.31, 11.996], [9.53, 8.482, 6.236], [0.432, 0.506, 7.565], [6.58, 5.996, 5.95], [1.726, 0.815, 5.287], [1.391, 7.622, 10.447], [4.114, 5.325, 6.883], [0.811, 6.047, 8.576], [7.326, 1.817, 5.611], [8.864, 6.215, 13.882], [4.575, 9.411, 12.435], [3.917, 9.94, 11.05], [3.856, 8.103, 13.149], [1.43, 6.865, 7.324], [6.993, 1.865, 11.828], [1.761, 5.754, 6.173], [7.402, 4.759, 11.386], [1.257, 4.478, 10.669], [8.563, 4.352, 5.341], [4.008, 6.844, 12.116], [5.712, 1.647, 7.725], [3.867, 8.594, 10.138], [5.797, 2.002, 6.154], [9.075, 10.292, 9.742], [2.737, 7.598, 7.954], [9.898, 2.016, 5.645], [8.218, 3.026, 20.899], [9.692, 10.025, 22.284], [10.063, 8.111, 15.465], [9.693, 3.025, 22.284], [1.854, 8.275, 21.181], [9.464, 10.34, 17.065], [0.488, 4.773, 22.652], [2.967, 6.525, 20.896], [9.419, 2.488, 17.369], [5.688, 6.527, 20.702], [8.546, 1.276, 22.712], [3.295, 4.775, 22.71], [8.216, 6.528, 20.9], [4.537, 4.907, 18.936], [5.825, 6.355, 15.275], [0.366, 8.761, 13.807], [0.487, 8.276, 22.655], [10.139, 6.938, 13.18], [5.687, 10.025, 20.703], [6.026, 10.083, 18.405], [1.645, 10.377, 16.739], [0.5, 6.524, 18.52], [0.441, 3.024, 20.696], [5.736, 1.275, 22.659], [2.97, 3.025, 20.896], [8.547, 8.277, 22.713], [4.441, 3.024, 22.286], [4.239, 0.085, 17.896], [7.105, 1.276, 21.188], [3.294, 1.276, 22.709], [9.373, 5.122, 14.995], [1.611, 8.248, 18.994], [7.106, 4.776, 21.186], [6.589, 8.233, 19.073], [5.894, 6.366, 18.566], [0.573, 9.895, 18.313], [0.438, 10.024, 20.697], [7.045, 4.71, 18.988], [0.439, 6.526, 20.697], [8.548, 4.778, 22.712], [8.482, 8.338, 16.598], [7.103, 8.277, 21.189], [1.857, 4.774, 21.181], [1.33, 1.246, 18.98], [3.118, 4.761, 17.416], [3.038, 1.284, 16.908], [9.758, 4.9, 18.422], [4.438, 10.025, 22.287], [6.901, 9.549, 16.72], [5.959, 4.488, 14.515], [1.746, 4.783, 19.081], [1.102, 4.4, 15.215], [1.855, 1.276, 21.18], [9.692, 6.526, 22.284], [9.629, 7.99, 18.208], [5.736, 4.774, 22.656], [0.123, 2.612, 15.005], [4.439, 6.524, 22.286], [5.691, 3.024, 20.702], [5.658, 3.124, 18.646], [4.636, 6.334, 16.931], [4.764, 7.697, 14.415], [3.294, 8.275, 22.708], [7.244, 6.498, 16.946], [0.487, 1.276, 22.652], [6.741, 1.352, 19.028], [1.346, 5.862, 16.785], [10.069, 0.047, 14.381], [0.393, 3.126, 18.574], [2.966, 10.026, 20.897], [8.216, 10.026, 20.9], [5.735, 8.275, 22.662], [8.198, 5.766, 12.384], [3.842, 2.81, 17.964], [6.371, 3.259, 16.761], [5.944, 2.598, 14.847], [7.746, 1.862, 15.083], [9.866, 7.063, 10.873], [1.618, 3.121, 16.996], [8.303, 4.388, 16.921], [3.088, 4.439, 15.449], [9.478, 1.286, 15.634], [2.319, 8.422, 13.576], [4.427, 1.707, 15.444]]}, "structure_after_r2SCAN": {"cell_angstrom": [10.5, 10.5, 28.0], "elements": "O O O Si O Si Si Si Si O O O Si O O Si O O Si O Si O O Si O Si O Si O Si O O O O O Si O O Si O Si O O O O O O Si O O O O O O O Si O Si Si Si Si O Si O O O O O Si O O O O Hf O Hf Hf O O O O O O O O O Hf Hf O O O Hf O Hf O O O O Hf O Hf O O O Hf O Hf Hf O O O O Hf Hf Hf O Hf Hf O Hf O O O Hf Hf Hf O O O Hf O Hf O O O O O O O O Hf O O O O O O Ta O Y O Y O Ta O O", "tags": "101001111001011111000011000010001111110101010010000100011110101101010100221221221222211121211122222122112111212212211112111122121221112121111222111111111111", "positions_angstrom": [[3.48, 5.536, 9.729], [8.64, 5.703, 7.568], [1.875, 9.732, 9.11], [5.654, 4.928, 6.758], [6.681, 10.021, 8.867], [5.911, 0.902, 9.154], [2.08, 3.998, 12.048], [4.364, 5.454, 11.13], [1.979, 4.989, 9.278], [6.353, 4.644, 8.204], [8.553, 8.902, 7.449], [1.945, 2.423, 12.316], [1.719, 0.686, 8.549], [8.004, 0.486, 12.001], [5.954, 5.071, 11.038], [9.349, 10.382, 11.306], [4.614, 0.579, 10.095], [9.853, 8.978, 11.926], [2.967, 1.622, 5.979], [2.766, 3.223, 5.668], [8.082, 9.222, 8.947], [2.188, 3.916, 8.037], [8.185, 7.866, 9.797], [1.542, 1.237, 11.325], [8.873, 7.211, 5.42], [7.969, 4.474, 8.414], [9.904, 9.843, 5.408], [2.728, 4.519, 6.622], [1.424, 4.758, 13.271], [0.227, 0.651, 5.949], [0.451, 7.987, 6.79], [4.494, 1.259, 5.486], [7.789, 3.215, 12.018], [10.509, 0.94, 11.633], [8.359, 4.707, 9.967], [2.481, 8.281, 9.439], [1.612, 1.714, 9.778], [7.885, 7.02, 14.509], [8.563, 2.838, 6.026], [2.55, 0.005, 11.598], [8.208, 5.837, 5.997], [6.718, 1.89, 10.168], [2.876, 1.287, 7.574], [5.911, 1.778, 12.891], [8.455, 3.114, 7.64], [5.592, 3.574, 5.892], [3.67, 4.221, 11.903], [9.53, 8.482, 6.236], [0.432, 0.506, 7.565], [6.58, 5.996, 5.95], [1.726, 0.815, 5.287], [1.463, 7.584, 10.45], [4.114, 5.325, 6.883], [0.811, 6.047, 8.576], [7.326, 1.817, 5.611], [9.039, 6.096, 13.777], [4.687, 9.349, 12.397], [3.985, 9.93, 11.057], [4.034, 7.993, 13.079], [1.43, 6.865, 7.324], [7.079, 1.781, 11.758], [1.761, 5.754, 6.173], [7.478, 4.651, 11.368], [1.294, 4.46, 10.652], [8.563, 4.352, 5.341], [4.172, 6.773, 12.004], [5.712, 1.647, 7.725], [3.907, 8.623, 10.095], [5.797, 2.002, 6.154], [9.113, 10.267, 9.708], [2.737, 7.598, 7.954], [9.898, 2.016, 5.645], [8.416, 2.642, 20.721], [9.89, 9.641, 22.106], [10.304, 7.887, 15.318], [9.892, 2.641, 22.106], [2.053, 7.891, 21.003], [9.618, 10.013, 16.927], [0.686, 4.389, 22.474], [3.166, 6.141, 20.718], [9.507, 2.104, 17.313], [5.887, 6.143, 20.524], [8.745, 0.892, 22.534], [3.494, 4.391, 22.532], [8.414, 6.144, 20.722], [4.735, 4.54, 18.766], [6.015, 6.154, 15.141], [0.544, 8.595, 13.67], [0.685, 7.892, 22.477], [10.27, 6.807, 12.999], [5.886, 9.641, 20.525], [6.197, 9.711, 18.245], [1.821, 9.984, 16.553], [0.697, 6.168, 18.359], [0.639, 2.64, 20.518], [5.934, 0.891, 22.481], [3.168, 2.641, 20.718], [8.745, 7.893, 22.535], [4.64, 2.64, 22.108], [4.408, -0.303, 17.735], [7.303, 0.892, 21.01], [3.492, 0.892, 22.531], [9.53, 4.998, 14.878], [1.818, 7.871, 18.82], [7.305, 4.392, 21.008], [6.796, 7.859, 18.9], [6.098, 5.995, 18.396], [0.758, 9.508, 18.117], [0.637, 9.64, 20.519], [7.245, 4.335, 18.822], [0.637, 6.142, 20.519], [8.746, 4.394, 22.534], [8.674, 8.032, 16.42], [7.301, 7.893, 21.011], [2.055, 4.39, 21.003], [1.55, 0.864, 18.776], [3.324, 4.392, 17.251], [3.186, 0.909, 16.795], [9.967, 4.539, 18.183], [4.637, 9.641, 22.109], [7.076, 9.217, 16.558], [6.128, 4.311, 14.379], [1.936, 4.401, 18.904], [1.243, 4.127, 15.112], [2.054, 0.892, 21.002], [9.89, 6.142, 22.106], [9.842, 7.626, 18.019], [5.934, 4.391, 22.478], [0.001, 2.47, 14.946], [4.638, 6.14, 22.108], [5.889, 2.64, 20.524], [5.833, 2.753, 18.482], [4.826, 6.003, 16.769], [4.956, 7.533, 14.315], [3.492, 7.891, 22.53], [7.438, 6.156, 16.788], [0.685, 0.892, 22.474], [6.912, 0.981, 18.837], [1.573, 5.535, 16.632], [10.22, -0.144, 14.285], [0.561, 2.753, 18.402], [3.165, 9.642, 20.719], [8.414, 9.642, 20.722], [5.933, 7.891, 22.484], [8.248, 5.674, 12.352], [3.999, 2.442, 17.84], [6.476, 3.038, 16.598], [5.995, 2.391, 14.724], [7.754, 1.557, 14.965], [9.901, 7.004, 10.739], [1.754, 2.749, 16.811], [8.477, 4.072, 16.717], [3.254, 4.042, 15.293], [9.499, 1.013, 15.545], [2.499, 8.272, 13.512], [4.544, 1.409, 15.325]]}, "run_times": ["melt and quench of 2 cells with the learned potential PET-MAD, 64 runs (156 atoms): 2,221 to 5,518 s each on 4 vCPUs (AMD EPYC, Intel Xeon).", "r²SCAN relaxation, 127 runs (156 atoms): 96 to 543 s each on 16 vCPUs (AMD EPYC, Intel Xeon).", "HSE06 single point, 4 runs (156 atoms): 345 to 803 s each on 16 vCPUs (AMD EPYC, Intel Xeon)."]}